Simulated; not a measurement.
{"formula": "Ti3O5(OH)2", "space_group": "C2/m", "property": "relaxed structure and ground state", "method": {"name": "PBE", "program": "dft", "in_general": "The crystal is relaxed with density functional theory in a plane-wave PAW code, using PBE, a GGA functional, with spin. DFT starts from a learned potential's guess (PET-MAD or PET-OMat) where that lies near the starting structure, and from the starting structure too where the guess goes far. A few collinear magnetic orders are tried wherever a moment survives, and the relaxation keeps the starting symmetry unless such an order lowers it. All this is at 0 K, for perfectly ordered crystals, without zero-point energy, spin–orbit coupling, a Hubbard U or long-range dispersion forces."}, "structure": {"cell": {"a": 16.356, "b": 3.762, "c": 9.534, "beta": 99.7}, "sites": [["Ti", "4i", 0.1263, 0, 0.3442], ["Ti", "4i", 0.1756, 0, 0.0108], ["Ti", "4i", 0.2288, 0, 0.7134], ["O", "4i", 0.0189, 0, 0.3487], ["O", "4i", 0.0836, 0, 0.11], ["O", "4i", 0.1356, 0, 0.8265], ["O", "4i", 0.1711, 0, 0.5412], ["O", "4i", 0.2402, 0, 0.2466], ["O", "4i", 0.2928, 0, 0.9578], ["O", "4i", 0.3443, 0, 0.6726], ["H", "4i", 0.0236, 0, 0.0968], ["H", "4i", 0.0389, 0, 0.7021]], "relaxed_in": "PBE", "starting_structure": "a calculated one from the Materials Project", "before_relaxation": {"space_group": "C2/m", "cell": {"a": 16.74, "b": 3.778, "c": 9.507, "beta": 100.28}, "sites": [["Ti", "4i", 0.1271, 0, 0.3397], ["Ti", "4i", 0.1771, 0, 0.007], ["Ti", "4i", 0.2311, 0, 0.7113], ["O", "4i", 0.0217, 0, 0.3448], ["O", "4i", 0.0868, 0, 0.1059], ["O", "4i", 0.1393, 0, 0.8204], ["O", "4i", 0.1746, 0, 0.5368], ["O", "4i", 0.2386, 0, 0.2476], ["O", "4i", 0.2925, 0, 0.9601], ["O", "4i", 0.3452, 0, 0.6755], ["H", "4i", 0.0282, 0, 0.0948], ["H", "4i", 0.037, 0, 0.6942]]}}, "values": {"volume_Å3_per_atom": 12.05, "density_g_per_cm3": 2.96, "formation_energy_eV_per_atom": -2.481, "band_gap_eV": 3.12, "least_direct_gap_eV": 3.18, "magnetic_order": "none"}, "notes_on_the_results": {"notes": ["Relaxed Ti₃O₅(OH)₂: space group C2/m, 24 atoms in the primitive cell, 12.05 Å³ per atom, 2.96 g/cm³", "Neighbours: Ti1 has 6 O (4 at 1.76 to 1.95 and 2 at 2.22 Å) [TiO₆ octahedron, uneven bonds, angles 74 to 105°]. Ti2 has 6 O (5 at 1.77 to 2.06 and 1 at 2.32 Å) [TiO₆ octahedron, uneven bonds, angles 78 to 108°]. Ti3 has 6 O (1 at 1.75, 4 at 1.97 to 2.01 and 1 at 2.39 Å) [TiO₆ octahedron, uneven bonds, angles 74 to 105°]. O1 has 1 H at 0.99 Å and 1 Ti at 1.76 Å. O2 has 1 H at 0.97 Å and 2 Ti at 1.91 and 2.22 Å (Ti–O–Ti 111°). O3 has 2 Ti at 1.77 and 2.01 Å (110° apart). O4 has 2 Ti at 1.75 and 1.90 Å (170° apart). O5 has 4 Ti (2 at 1.97, 1 at 2.22 and 1 at 2.32 Å, the nearest two 146° apart). O6 has 4 Ti (2 at 1.96, 1 at 2.06 and 1 at 2.39 Å). O7 has 3 Ti (2 at 1.95 and 1 at 1.99 Å). H1 has 1 O at 0.97 Å, and faces 1 O at 2.41 Å (O–H···O 134°). H2 has 1 O at 0.99 Å, and faces 1 O at 1.81 Å (O–H···O 169°). The shortest Ti–Ti distance is 3.10 Å.", "The strongest bonds, judged by their lengths, form layers, and the shortest contact between those is O–H at 1.81 Å. Between atoms other than H it is O–O at 2.79 Å.", "DFT ends in this structure both from the starting structure and from a learned potential's guess.", "Formation energy: −2.481 eV per atom, from hcp Ti (space group P6_3/mmc), O₂ molecules and H₂ molecules.", "Magnetism: no moments survive from a start with parallel spins.", "Band gap (PBE): 3.12 eV, indirect, from a point near k = (0.8, 0.35, −0.07) to the zone-boundary point k = (1, 0, 0). The least direct gap is 3.18 eV, at the zone-boundary point k = (0, 0, 0.5). Here k is in the reciprocal axes of the conventional cell."]}, "run_times": {"this_calculation": ["PBE single point, 2 runs (24 atoms, 36 k-points, spin-polarised): 10 to 11 s each on 4 vCPUs (AMD EPYC).", "PBE relaxation, 2 runs (24 atoms): 7 s (144 k-points, 2 steps) and 8 s (36 k-points, 11 steps) on 16 vCPUs (AMD EPYC).", "PBE relaxation, 2 runs (24 atoms, 24 k-points): 7 s (4 steps) and 18 s (7 steps) on 4 vCPUs (AMD EPYC).", "PBE single point with band energies (24 atoms, 36 k-points, bands at 61 k-points): 6 s on 16 vCPUs (AMD EPYC).", "PBE single point with band energies, 2 runs (24 atoms, 36 k-points): 8 s (bands at 15 k-points) and 10 s (bands at 34 k-points) on 4 vCPUs (AMD EPYC).", "Together these used 9.9 vCPU-minutes."]}}